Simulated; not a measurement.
{"formula": "Rb4(O2)2Cl", "space_group": "P2/m", "property": "refractive index and optical absorption", "method": {"name": "r²SCAN+rVV10 by independent particles, moved to HSE06's gap, without excitons, local fields, phonons or spin–orbit coupling", "program": "dft", "known_error": "We have no test on magnets, and in our tests on 54 other crystals with direct gaps over 1.2 eV, it missed the refractive index measured below the gap by 3% on average."}, "notes": ["The onsets share the error of HSE06's gap. We have no test on such magnets, and in our tests on 44 magnetic insulators of 3d metals HSE06 missed the measured gap by 0.7 eV on average.", "The remaining notes are on the crystal's structure and ground state.", "Where the moments lie on non-metals, the gap in r²SCAN+rVV10 can be far narrower than a hybrid functional's.", "r²SCAN+rVV10 can choose the wrong magnetic order, or give one to a crystal that really has none."], "caution": "Some of these results are doubtful; see the notes after them.", "structure": {"cell": {"a": 7.34, "b": 4.188, "c": 8.034, "beta": 105.58}, "sites": [["Rb", "2m", 0.1845, 0, 0.6909], ["Rb", "2n", 0.2668, 0.5, 0.222], ["Cl", "1a", 0, 0, 0], ["O", "2n", 0.0693, 0.5, 0.4475], ["O", "2n", 0.425, 0.5, 0.9311]], "relaxed_in": "r²SCAN+rVV10", "starting_structure": "a calculated one from the Alexandria database"}, "values": {"refractive_index_at_long_wavelengths": 1.53, "electronic_permittivity": 2.35, "refractive_index_at_589_nm": 1.56, "refractive_index_at_589_nm_by_polarisation": {"along b": 1.5, "at 6° from c": 1.55, "nearly perpendicular to the bc plane": 1.63}, "birefringence_at_long_wavelengths": 0.092, "birefringence_at_589_nm": 0.13, "abbe_number": null, "onset_of_direct_absorption_at_1_per_μm_eV": 2.77, "onset_above_band_gap_eV": 0.98, "onset_of_direct_absorption_at_10_per_μm_eV": 6.34, "direct_absorption_at_589_nm_per_μm": 0.11, "efficiency_of_an_ideal_solar_cell_0.5_μm_thick_by_direct_absorption_percent": 5.9}, "ground_state": {"method": "r²SCAN+rVV10", "program": "dft", "energy_above_hull_meV_per_atom": 92, "magnetic_order": "antiferromagnetic", "kind_of_order_is_decided_in_this_method": false}, "notes_on_the_results": {"notes": ["Every transition is moved up by 1.51 eV, which makes the least direct gap 1.79 eV, as in HSE06. That is also its band gap, to within 0.02 eV.", "The transition across r²SCAN+rVV10's least direct gap is forbidden or nearly so: its Kane energy 2|p|²/m is under 0.01 eV. No transition at that point up to 3.0 eV higher has a mean Kane energy of 1 eV.", "Direct absorption that is under 1 per μm, but can still matter in a thick piece, begins at the least direct gap of 1.79 eV.", "Some polarisation reaches 1 per μm at 2.75 eV, and each has done so by 3.71 eV. But they don't all reach it at once until 4.07 eV.", "Up to 9 eV, the mean ε₂, smoothed by 0.1 eV, has peaks of 0.42 at 3.0 eV and 2.0 at 7.2 eV.", "Light of 589 nm lies above the direct gap, so the index there is the real part of a complex one, which we haven't tested and which can change fast with the wavelength. The mean index rises by 0.0392 from 656 to 486 nm, for an Abbe number of 14.3, which doesn't count, since the crystal absorbs at or near those wavelengths.", "Sunlight (AM1.5G) offers 20.1 mA/cm² above the band gap of 1.78 eV, of which a film 500 nm thick on a mirror, with no reflection at its front, absorbs 4.5. With only the radiative loss of a perfect absorber with that gap, a film's efficiency would be 5.9%. That is as uncertain as the absorption near the edge.", "The shift exceeds the gap that it corrects, so the strength of the absorption near the edge is uncertain. Where that absorption is strong, the index is uncertain too, even at long wavelengths. In a magnet one shift for all transitions is crude, and those within an ion's own shell, which colour many such crystals, are missing. Local fields, which are strong in a molecule or a molecular ion, would lower the index most along its bonds, and can halve the birefringence.", "The remaining notes are on the crystal's structure and ground state.", "The magnetic order is undecided, since the lowest states are too close to rank with confidence.", "The gap depends on the order: in r²SCAN+rVV10 and on the same k-points, another state, with a net moment of 1.0 μB per formula unit, has a gap that is 0.09 eV narrower."]}, "run_times": {"this_property": ["HSE06 single point with band energies (18 atoms, 24 k-points, bands at 5 k-points, spin-polarised): 60 s on 16 vCPUs (Intel Xeon).", "r²SCAN+rVV10 single point with independent-particle optics (18 atoms, 84 k-points, 42-point k-mesh for the optics, 153 bands, k·p interpolation between the k-points, spin-polarised): 52 s on 16 vCPUs (Intel Xeon).", "r²SCAN+rVV10 single point with independent-particle optics (18 atoms, 84 k-points, 1 k-point for the optics, 23 empty bands, spin-polarised): 71 s on 16 vCPUs (Intel Xeon).", "Together these used 49 vCPU-minutes."]}}